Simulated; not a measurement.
{"formula": "Rb2TcF6", "space_group": "P-3m1", "property": "orbital make-up of the electronic states", "method": {"name": "r²SCAN, with Löwdin's projections of the states", "program": "our DFT code", "known_error": "In our tests on 61 crystals, our DFT code and VASP agreed within 0.05 eV on a centre and 1 point on a share nine times in ten, but another choice of orbitals often changes a share by 10 to 60% of itself, and typically moves a centre by 0.1 eV, or by 0.3 for an early metal's d and 0.7 for a metal's p."}, "notes": ["Our DFT code projects the states on free atoms' orbitals, made orthogonal by Löwdin's method, and our own script averages over energy, so counts and shares are approximate.", "A shell's centre is the mean energy of the middle 80% of its filled states, over all its element's atoms, and its marks are the means around their 10% and 90% points. Its count includes its share of the bonds, so a formally empty shell has one too.", "What a shell has below the lowest energy that is counted, as in the 2s bands of N, O and F, is left out, so its count can be short.", "Energies are from the valence-band top, and states are counted down to −12 eV, or −17 for Rb 4p. A shell may have gaps between its marks, so its centre is a mean and needn't be a level. Weight in a distant band can pull a mark far out, and the centre too.", "The shares of the highest filled and the lowest empty state are means over any states that are degenerate with them. Those within 0.3 eV can differ, since a flatter band nearby can outweigh that state.", "The rest of the states lies in shells that aren't named, such as most elements' outer s, or in no orbital, as between the atoms. Most metals' empty p shells aren't projected on, so their neighbours' counts and shares take in part of that weight.", "These states are calculated without spin–orbit coupling, which would split Rb 4p.", "The remaining notes are on the crystal's structure and ground state.", "r²SCAN can choose the wrong magnetic order, or give one to a crystal that really has none."], "caution": "The crystal's structure or ground state is in some doubt; see the notes after the results.", "structure": {"cell": {"a": 5.981, "c": 4.759}, "sites": [["Rb", "2d", "1/3", "2/3", 0.2944], ["Tc", "1a", 0, 0, 0], ["F", "6i", 0.157, 0.843, 0.776]], "relaxed_in": "r²SCAN", "starting_structure": "a measured one from the Crystallography Open Database"}, "values": {"filled_shells": {"Rb 4p": {"electrons_per_atom": 6.0, "centre_eV": -8.97, "lower_mark_eV": -9.1, "upper_mark_eV": -8.6}, "Tc 4d": {"electrons_per_atom": 4.5, "centre_eV": -3.21, "lower_mark_eV": -6.0, "upper_mark_eV": 0.0}, "F 2p": {"electrons_per_atom": 5.6, "centre_eV": -3.9, "lower_mark_eV": -5.7, "upper_mark_eV": -2.8}}, "shares_within_0.3_eV_of_the_valence_band_top_percent": {"Tc 4d": 64, "F 2p": 34, "the rest": 2}, "shares_within_0.3_eV_of_the_conduction_band_bottom_percent": {"Tc 4d": 81, "F 2p": 17, "the rest": 1}, "shares_of_the_highest_filled_state_percent": {"Tc 4d": 63, "F 2p": 35, "the rest": 1}, "shares_of_the_lowest_empty_state_percent": {"Tc 4d": 81, "F 2p": 17, "the rest": 2}}, "ground_state": {"method": "r²SCAN", "program": "our DFT code", "energy_above_hull_meV_per_atom": 0, "magnetic_order": "antiferromagnetic"}, "notes_on_the_results": {"notes": ["The highest energy at which Rb 4p holds most of the states is −8.75 eV, and the next band begins 2.60 eV above that.", "The remaining notes are on the crystal's structure and ground state.", "Without a U, the gap in r²SCAN of a compound with moments on an open d shell can be several times too narrow."]}, "run_times": {"this_property": ["Our DFT code, r²SCAN single point with density of states (18 atoms, 5×5×5 k-mesh, 11×11×11 k-mesh for the density of states, spin-polarised): 1.7 min on 16 vCPUs (AMD EPYC)."]}}